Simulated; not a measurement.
{"formula": "Ag4IBr2Cl", "space_group": "I-42m", "property": "band gap", "method": {"name": "HSE06, without phonons or spin–orbit coupling, but for the values that name the coupling", "program": "dft", "known_error": "In our tests on 80 compounds of Cu or Ag, HSE06 missed the measured gap by 0.35 eV on average, and was usually too narrow."}, "notes": ["The change that spin–orbit coupling makes to the gap is from HSE06 made self-consistent with it."], "structure": {"cell": {"a": 6.099, "c": 12.828}, "sites": [["Ag", "8i", 0.2341, 0.2341, 0.3749], ["I", "2a", 0, 0, 0], ["Br", "4d", 0, 0.5, 0.25], ["Cl", "2b", 0, 0, 0.5]], "relaxed_in": "r²SCAN+rVV10", "starting_structure": "a calculated one from the Alexandria database"}, "values": {"band_gap_eV": 2.45, "gap_type": "direct", "valence_top_at": "Γ", "conduction_bottom_at": "Γ", "least_direct_gap_eV": 2.45, "band_gap_with_spin_orbit_eV": 2.33, "least_direct_gap_with_spin_orbit_eV": 2.33}, "ground_state": {"method": "r²SCAN+rVV10", "program": "dft", "energy_above_hull_meV_per_atom": 67, "band_gap_eV": 1.52, "band_gap_with_spin_orbit_eV": 1.43, "magnetic_order": "none"}, "run_times": {"this_property": ["HSE06 single point with band energies (8 atoms, 75 k-points, bands at 2 k-points): 23 s on 16 vCPUs (AMD EPYC).", "HSE06 single point (8 atoms, 16 k-points): 10 s on 16 vCPUs (Intel Xeon).", "HSE06+SOC single point (8 atoms, 16 k-points): 35 s on 16 vCPUs (AMD EPYC).", "Together these used 18 vCPU-minutes."]}}